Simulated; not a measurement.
{"formula": "Sr2Ti2Sb2OF2", "space_group": "I4/mmm", "property": "core-level shift in X-ray photoemission", "of": {"line": "Sb 3d", "reference": "antimony, in space group 166"}, "method": {"name": "r²SCAN without spin–orbit coupling, with a core electron lifted to the Fermi level on one atom in a supercell of 108 atoms, and the valence electrons relaxed (ΔSCF). Our own script subtracts the reference crystal's result", "program": "VASP 6.6.1", "known_error": "Our only tests on magnets were ten lines of Fe, Co, Ni, NiO, Co₃Sn₂S₂, CuBi₂O₄ and VN (to which r²SCAN gives moments), of which divalent Cu's lay 1.5 eV below the measured one, and the others from 0.7 below to 0.4 above, while in ionic oxides without moments most lines were about 1 eV too high."}, "notes": ["A positive shift is a higher binding energy than the reference's. The initial-state part is from the level's depth in the ground state, and the screening part is positive where the hole is screened less well than in the reference. Satellites, vibrations and surfaces are left out.", "The level's depth is from the crystal's own cell, and the screening part from two runs of the supercell with the same settings, with the hole and without. There the hole's atom is a species of its own, and the others may have softer PAW files.", "The reference was calculated at its measured structure.", "The remaining notes are on the crystal's structure and ground state.", "Without a U, r²SCAN can turn an insulating oxide or halide with moments into a metal.", "r²SCAN can give a metal moments that are too large, or that the real one lacks, and can choose the wrong order."], "caution": "Some of these results are doubtful; see the notes after them.", "values": {"binding_energy_from_the_fermi_level_eV": 527.23, "binding_energy_shift_eV": -0.97, "initial_state_part_eV": -1.25, "screening_part_eV": 0.28, "counted_from": "the Fermi level", "reference_counted_from": "the Fermi level"}, "structure": {"cell": {"a": 4.118, "c": 20.983}, "sites": [["Sr", "4e", 0, 0, 0.1838], ["Ti", "4c", 0, 0.5, 0], ["Sb", "4e", 0, 0, 0.4041], ["O", "2a", 0, 0, 0], ["F", "4d", 0, 0.5, 0.25]], "relaxed_in": "r²SCAN", "starting_structure": "a calculated one from the Materials Project"}, "ground_state": {"method": "r²SCAN", "program": "our DFT code", "energy_above_hull_meV_per_atom": 0, "magnetic_order": "antiferromagnetic"}, "notes_on_the_results": {"notes": ["The spins were started in the crystal's antiferromagnetic order. The reference, antimony, is calculated with no moments allowed, so any shift includes what the moments themselves do.", "A magnetic oxide or halide that has no gap here may be a false metal, whose orbitals can rearrange throughout the supercell once the hole lowers the symmetry, and so make the hole too cheap. A cell of 54 atoms gives the same cost within 0.1 eV, which shows no sign of such a rearrangement. It doesn't tell whether the real crystal has a gap.", "The remaining notes are on the crystal's structure and ground state.", "In its magnetic order, a distortion strains the crystal by up to 0.6% and shifts atoms by up to 0.05 Å, which is averaged out in the structure that is given."]}, "run_times": {"this_property": ["VASP, r²SCAN ground state with its core levels, 2 runs: 48 s (2 atoms, 3,584 k-points) and 39 min (18 atoms, 240 k-points, spin-polarised) on 16 vCPUs (AMD EPYC).", "VASP, r²SCAN ΔSCF core-level binding energy from a ground state and a core-hole run, 3 runs: from 2.2 min (32 atoms, 3×3×3 k-mesh) to 72 min (108 atoms, 16 k-points, spin-polarised) on 16 vCPUs (AMD EPYC), summing to 2.4 h.", "Together these used 49 vCPU-hours.", "Its runs, timed or not, include those on its reference."]}}